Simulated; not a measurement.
{"formula": "BiSn4Te7", "space_group": "P-3m1", "property": "Bader charges", "method": {"name": "r²SCAN+rVV10, with Bader's analysis of the density", "program": "our DFT code", "known_error": "In our tests on over 100 crystals, our DFT code's and VASP's mean charges of an element differed by 0.01 e in the median, and by about 0.3 e at most, in perchlorates, where our DFT code's match a calculation with all the electrons."}, "notes": ["Sites are numbered by element in the order of the structure's list, and are given only where an element's atoms differ by 0.05 e or more.", "A Bader charge is not an oxidation state: in a salt it's usually smaller, and in an alloy it also counts how the atoms share the space.", "Our own script averages the atoms' charges, and gives any maximum of the density on a bond between two like atoms of a non-metal or metalloid to those atoms.", "Electrons between the atoms, as in an electride, count as an atom's unless the density has a maximum there.", "The values leave out spin–orbit coupling."], "structure": {"cell": {"a": 4.295, "c": 24.372}, "sites": [["Bi", "1a", 0, 0, 0], ["Sn", "2d", "1/3", "2/3", 0.1683], ["Sn", "2d", "1/3", "2/3", 0.4212], ["Te", "1b", 0, 0, 0.5], ["Te", "2c", 0, 0, 0.2344], ["Te", "2d", "1/3", "2/3", 0.6456], ["Te", "2d", "1/3", "2/3", 0.9213]], "relaxed_in": "r²SCAN+rVV10", "starting_structure": "a calculated one from the Alexandria database"}, "values": {"mean_charges_e": {"Bi": 0.73, "Sn": 0.7, "Te": -0.51}, "charges_of_unlike_sites_e": {"Te1": -0.56, "Te2": -0.48, "Te3": -0.44, "Te4": -0.57}, "mean_basin_volumes_Å3": {"Bi": 26.8, "Sn": 24.3, "Te": 37.9}}, "ground_state": {"method": "r²SCAN+rVV10", "program": "our DFT code", "energy_above_hull_meV_per_atom": 9, "magnetic_order": "none"}, "run_times": {"this_property": ["Our DFT code, r²SCAN+rVV10 single point with Bader charges (12 atoms, 288 k-points): 26 s on 16 vCPUs (AMD EPYC)."]}}